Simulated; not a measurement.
{"formula": "Cr2SiO4", "space_group": "Fddd", "property": "relaxed structure and ground state", "method": {"name": "RPBE", "program": "dft", "in_general": "The crystal is relaxed with density functional theory in a plane-wave PAW code, using RPBE, a GGA functional, with spin. DFT starts from a learned potential's guess (PET-MAD or PET-OMat) where that lies near the starting structure, and from the starting structure too where the guess goes far. A few collinear magnetic orders are tried wherever a moment survives, and the relaxation keeps the starting symmetry unless such an order lowers it. All this is at 0 K, for perfectly ordered crystals, without zero-point energy, spin–orbit coupling, a Hubbard U or long-range dispersion forces."}, "values": {"volume_Å3_per_atom": 11.93, "density_g_per_cm3": 3.9, "formation_energy_eV_per_atom": -1.838, "band_gap_eV": 1.66, "least_direct_gap_eV": 1.74, "magnetic_order": "antiferromagnetic", "net_spin_moment_μB_per_formula_unit": 0.0, "largest_atomic_spin_moment_μB": 2.78}, "structure": {"origin_choice": 2, "cell": {"a": 5.769, "b": 10.391, "c": 11.147}, "sites": [["Cr", "16f", 0.125, 0.5018, 0.125], ["Si", "8a", 0.125, 0.125, 0.125], ["O", "32h", 0.0473, 0.2771, 0.4513]], "relaxed_in": "RPBE", "starting_structure": "a measured one from the Crystallography Open Database", "before_relaxation": {"space_group": "Fddd", "origin_choice": 2, "cell": {"a": 5.701, "b": 9.585, "c": 11.165}, "sites": [["Cr", "16f", 0.125, 0.4815, 0.125], ["Si", "8a", 0.125, 0.125, 0.125], ["O", "32h", 0.0434, 0.2696, 0.4516]]}}, "measured": ["Measured at an unlisted temperature: a = 5.701 Å, b = 9.585 Å and c = 11.165 Å (Miletich et al., Physics and Chemistry of Minerals, 1999; COD 9006641). The relaxed volume is 9.5% larger. In the measured cell, the relaxed fractional coordinates put every atom within 0.20 Å of its measured place."], "notes_on_the_results": {"notes": ["Relaxed Cr₂SiO₄: space group Fddd, 14 atoms in the primitive cell, 11.93 Å³ per atom, 3.90 g/cm³", "Neighbours: Cr has 4 O (2 at 2.01 and 2 at 2.09 Å) and 1 Cr at 2.56 Å [CrO₄, with angles of 80, 102, 163 and 166°]. Si has 4 O at 1.66 Å [SiO₄ tetrahedron, angles 104 to 118°]. O has 1 Si at 1.66 Å and 2 Cr at 2.01 and 2.09 Å. The shortest Cr–Si distance is 3.16 Å.", "Formation energy: −1.838 eV per atom, from antiferromagnetic bcc Cr (space group Im-3m), Si (space group Fd-3m) and O₂ molecules.", "Magnetism: antiferromagnetic, with no net moment. Spins are opposed in all of the Cr–Cr pairs at 2.56 Å and in all at 3.14 Å. The spins form alternating (011) layers, 1.9 Å apart. The moments within atomic spheres, whose radii are about 0.4 of each atom's shortest bond and so grow with it, are Cr ±2.78 μB.", "This is the lowest state found from 26 collinear starts. On one structure close to the final one, rougher runs with fewer k-points give the states these energies in meV per Cr, by the share of Cr–Cr pairs that are opposed: this order (all at 2.56 Å and all at 3.14 Å), −417; all at 2.56 Å and 3/4 at 3.14 Å, −409; all at 2.56 Å and half at 3.14 Å, −401; all at 2.56 Å and 1/4 at 3.14 Å, −398; parallel, 0. With each relaxed and with the full k-points, this state lies 229 meV per Cr below parallel spins. The list leaves out further states, from −394 up.", "Band gap (RPBE): 1.66 eV, indirect, from Γ to the zone-boundary point k = (0.5, 0.5, 0.5). The least direct gap is 1.74 eV, at Γ. Here k is in the reciprocal axes of the conventional cell."]}, "run_times": {"this_calculation": ["RPBE single point, 22 runs (spin-polarised): from 6 s (14 atoms, 96 k-points, light settings) to 51 s (14 atoms, 240 k-points) on 4 vCPUs, summing to 5.6 min.", "RPBE single point, 12 runs (28 atoms, spin-polarised, light settings): from 4 s (48 k-points) to 22 s (108 k-points) on 16 vCPUs, summing to 1.8 min.", "RPBE relaxation, 4 runs (spin-polarised): from 7 s (14 atoms, 5×5×5 k-mesh, 2 steps) to 23 s (28 atoms, 32 k-points, 8 steps) on 16 vCPUs, summing to 52 s.", "RPBE relaxation, 3 runs (14 atoms, spin-polarised): from 18 s (4×4×4 k-mesh, 3 steps) to 66 s (4×4×4 k-mesh, 9 steps) on 4 vCPUs (Intel Xeon), summing to 1.9 min.", "RPBE single point with band energies (14 atoms, 240 k-points, bands at 89 k-points, spin-polarised): 17 s on 16 vCPUs (Intel Xeon).", "RPBE single point with band energies (14 atoms, 240 k-points, bands at 29 k-points, spin-polarised): 50 s on 4 vCPUs (Intel Xeon).", "Together these used 81 vCPU-minutes."]}}